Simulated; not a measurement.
{"property": "adsorption energy", "adsorbate": "Pt(MeCp)Me3", "adsorbate_name": "trimethyl(methylcyclopentadienyl)platinum", "adsorbate_formula": "C9H16Pt", "surface": "bare Al(111)", "series": ["Adsorption of Pt(MeCp)Me3 on the close-packed faces of bare metals, changing the metal"], "definition": "The energy of the slab with one adsorbate, less those of the relaxed clean slab and the free adsorbate, so that a negative one means binding. It has no zero-point, thermal or spin–orbit term.", "method": "Plane-wave PAW DFT, with a dipole correction and Gaussian smearing of 0.2 eV, extrapolated to none. r²SCAN+rVV10 relaxed the slabs at a cutoff of 570 eV with a shifted 2×2 mesh, and their energies are single points with a Γ-centred 3×3 mesh. rev-vdW-DF2 and vdW-DF2 each relaxed the lowest structure and its references again, with no search of its own (so a looser form may be lower in it) and with the slab scaled to its own lattice, at 510 eV (570 for vdW-DF2). The free adsorbate is in a box, at Γ with 0.01 eV of smearing, relaxed from a conformer that the learned potential OrbMol chose. The DFT code's cutoffs are the middle of a smooth edge, and its single points have its search for lower electronic states. The slab's runs have no spin.", "slab": "The slab was cut from the bulk crystal, with 4 atomic layers. The lowest 2 are held at the bulk's places. Its cell has 64 Al, and one adsorbate on one side, which is 0.91 per nm².", "search": "The learned potential PET-MAD with D3 and another learned potential proposed poses from 240 starts and 48 further moves. DFT took a few steps in 18 trials, and went on to relax 10. The search was for the whole molecule, and didn't look for its reactions, whose products may lie much lower. One of DFT's starts was a structure from a separate study on the same slab. A further search with PET-MAD, from 80 more starts, let the molecule's ligands slip on its metal, and DFT's trials include its best whole poses. Starts were put in contact, so a barrier may lie between the gas and a structure here.", "known_errors": "Against 16 measured energies of NH₃ and small organic molecules on Cu, Ag, Au and Pt, r²SCAN+rVV10 failed our check. It missed them by 0.22 eV on average (31% of their mean), always binding too strongly, and changes between like cases by 0.22 eV (42%). The other methods' errors in the energies were 11% in rev-vdW-DF2, 34% in vdW-DF2 and 55% in RPBE (4 cases). None of those adsorbates had Pt. Against the RPA on its own structures, on Cu, Ru, Mo and TiN, r²SCAN+rVV10 bound molecules more strongly by 0.42 eV on average (44%, in 38 cases), and atoms and radicals by 0.45 eV (12%, in 17). rev-vdW-DF2 did so by 21% and 13%. In 70 random cases, two searches that were at least as thorough as this one differed by over 0.05 eV in five (by up to 1.2 eV, or about 50%), and in a sixth only one of them found a minimum with the molecule whole. So a lower structure is missed in a few per cent or more. In 25 cases, 1.3 to 2 times the area moved the energy by 0.02 eV on average (1%), and 0.19 at most. On ten metallic faces two more held layers moved CO's and O's energies by 0.06 eV on average (2%), and by 0.13 at most.", "notes": ["A ligand has slipped or loosened, so that 4 of the molecule's 8 Pt–C bonds are still near a normal length."], "doubts": ["Some of these results are doubtful; see the notes after them."], "adsorption_energy_eV": {"r²SCAN+rVV10": -0.95, "rev-vdW-DF2": -1.1, "vdW-DF2": null}, "why_null": {"vdW-DF2": "It didn't keep this form in that functional. It is split into C8H13Pt (bonded to the surface's Al) and CH3 (bonded to the surface's Al). Within the adsorbate 1 Pt–C bond opened. Within the slab 18 Al–Al bonds opened and 2 Al–Al bonds formed."}, "agreement": "The 2 functionals agree on the sign. They span 0.15 eV, or 16% of r²SCAN+rVV10's value.", "lower_product_from_another_start": {"about": "So in r²SCAN+rVV10 the whole adsorbate is at best metastable. The barrier to this wasn't calculated and may be high, and other products may lie lower.", "binding": "It is split into C3H9Pt (bonded to the surface's Al) and C6H7 (bonded to the surface's Al). Within the adsorbate 5 Pt–C bonds opened. Within the slab 8 Al–Al bonds opened and 2 Al–Al bonds formed.", "energy_from_the_same_zero_eV": {"r²SCAN+rVV10": -1.92, "rev-vdW-DF2": -2.17, "vdW-DF2": -2.25}}, "in_r²SCAN+rVV10": {"geometry": {"about": "A bond here is a distance within 0.4 Å of the sum of two covalent radii, or 0.3 Å with H.", "binding": "Its Pt is bonded to 3 Al of the surface; 1 of its C is bonded to 1 Al of the surface. Within the adsorbate 3 Pt–C bonds opened.", "bonds_to_the_surface": {"adsorbate Pt (which had bonds to 8 C) to surface Al": {"ang": [2.58, 2.64, 2.65], "bond_index_ICOBI": [0.32, 0.27, 0.19]}, "adsorbate C (which had bonds to 3 H and 1 Pt) to surface Al": {"ang": [2.17], "bond_index_ICOBI": [0.51]}}, "height_of_its_lowest_Pt_over_the_outermost_Al_ang": 2.32, "its_most_changed_bonds_free_and_adsorbed_ang": {"Pt–C": [[2.349, 3.883], [2.327, 3.641], [2.332, 3.218], [2.325, 2.749]], "C–C": [[1.431, 1.371], [1.413, 1.467], [1.421, 1.369], [1.434, 1.463]]}, "largest_move_in_the_slab_but_for_H_ang": {"Al": 0.51}, "shortest_distance_to_its_periodic_images_ang": 3.81}, "parts_of_the_energy_eV": {"straining_the_slab": 0.38, "straining_the_adsorbate": 4.18, "between_its_periodic_images_without_the_slab": -0.02, "joining_the_two_in_those_shapes": -5.49}, "rVV10's_term_within_the_whole_eV": -0.62, "bader_charges_e": {"warning": "Some basins in these runs were ill defined or lay off the nuclei, so these charges are less sure than usual.", "net_on_the_adsorbate's_atoms": -1.89, "at_its_closest_bonds_before_and_after": {"adsorbate Pt (which had bonds to 8 C)": [0.55, -0.62], "adsorbate C (which had bonds to 3 H and 1 Pt)": [-0.07, -0.6], "surface Al": [0.01, 0.64]}}, "dipole_of_the_free_adsorbate_debye": 1.8, "work_function_clean_and_covered_eV": [4.17, 4.02], "other_relaxed_structures": [{"binding": "No atom of it is within bonding distance of the surface, and it has no ordinary hydrogen bond.", "energy_from_the_same_zero_eV": -0.61}], "structure": {"about": "In Å, from the slab's nearest atom, with z along the outward normal.", "cell_ang": [[11.281, 0.0, 0.0], [-5.641, 9.77, 0.0], [0.0, 0.0, 28.0]], "adsorbate": ["Pt 1.66 0.98 1.82", "C 1.46 -1.37 4.59", "C 1.30 -2.43 3.63", "C 0.45 -3.64 3.81", "C 2.07 -2.13 2.54", "C 2.70 -0.82 2.72", "C 2.32 -0.43 4.08", "H 0.98 -1.33 5.56", "H -0.62 -3.38 3.87", "H 0.69 -4.17 4.74", "H 0.57 -4.34 2.98", "H 2.26 -2.81 1.72", "H 3.74 -0.71 2.42", "H 2.68 0.44 4.60", "C -0.36 0.00 2.14", "H -1.26 0.62 2.05", "H -0.05 0.04 3.18", "H -0.61 -1.06 1.98", "C 3.40 2.00 2.37", "H 3.50 2.98 1.89", "H 4.31 1.42 2.20", "H 3.30 2.19 3.45", "C 0.68 2.77 2.42", "H 1.23 3.70 2.24", "H -0.35 2.88 2.07", "H 0.67 2.58 3.49"], "nearest_atoms_of_the_slab": ["Al 0.00 0.00 0.00", "Al 1.37 -2.43 -0.61", "Al 1.41 2.46 -0.28", "Al 2.83 0.00 -0.34", "Al 4.27 2.46 -0.64", "Al -1.44 2.44 -0.62", "Al -1.42 -2.43 -0.57", "Al 4.22 -2.45 -0.56", "Al -2.83 -0.01 -0.57", "Al 2.81 -4.88 -0.56", "Al 2.81 4.88 -0.55", "Al -0.02 4.89 -0.55", "Al 5.64 0.00 -0.53", "Al 0.00 -4.88 -0.57"]}}, "as_the_other_functionals_relaxed_it": {"rev-vdW-DF2": {"lattice_longer_by_percent": 1.3, "bond_from_its_Pt_to_Al_ang": 2.59}}, "orbital_levels_from_the_vacuum_eV": {"about": "An empty level within 1.2 eV of the vacuum is left out.", "r²SCAN+rVV10": {"free_adsorbate": {"highest_filled": -5.28}}}, "notes_on_the_results": {"doubts": ["It counts as whole, but has 4 Pt–C bonds stretched by over 18%, and so has gone part of the way to a reaction."]}, "runs_below": "They are those on the slab with its adsorbate, and any that ran out of memory. The references' had like inputs, and are left out with their warnings. The first steps were stopped after six on purpose, which the DFT code can call a failure.", "run_times": ["relaxations with a learned potential, and not DFT (90 atoms): 12 s on one shared H100.", "search for poses with the learned potential PET-MAD-S 1.6.0 and D3, 2 runs (90 atoms): 839 to 2,029 s each on 16 vCPUs (AMD EPYC, Intel Xeon).", "r²SCAN+rVV10 first steps from several poses in the DFT code, 5 runs (90 atoms): 220 to 648 s each on 8 vCPUs (AMD EPYC, Intel Xeon).", "r²SCAN+rVV10 relaxation, 11 runs (90 atoms): 145 to 1,257 s each on 8 vCPUs (AMD EPYC, Intel Xeon).", "r²SCAN+rVV10 single point, 3 runs (90 atoms): 209 to 457 s each on 8 vCPUs (AMD EPYC, Intel Xeon).", "rev-vdW-DF2 relaxation, 2 runs (90 atoms): 297 to 601 s each on 8 vCPUs (AMD EPYC, Intel Xeon).", "rev-vdW-DF2 single point, 2 runs (90 atoms): 46 to 55 s each on 8 vCPUs (AMD EPYC).", "vdW-DF2 relaxation, 2 runs (90 atoms): 442 to 660 s each on 8 vCPUs (AMD EPYC, Intel Xeon).", "vdW-DF2 single point, 2 runs (90 atoms): 51 to 56 s each on 8 vCPUs (AMD EPYC)."]}